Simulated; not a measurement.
{"formula": "C16H28N10NiO10", "space_group": "P-1", "property": "effective masses", "method": {"name": "r²SCAN+rVV10 without spin–orbit coupling or phonons, as the bare bands' conductivity masses, averaged over each edge's carriers at 300 K", "program": "The DFT code and BoltzTraP2 26.3.1"}, "notes": ["A carrier's mass is the harmonic mean over directions.", "The distance to the next band is the least at one k-point, among the states within 0.1 eV of the edge.", "A density-of-states mass is that of one band with both spins which would hold as many carriers.", "The moments are held in their order, which a real crystal may have lost at 300 K. Another order, even of nearly the same energy, can halve or double a heavy mass.", "Values are capped at 50 mₑ. A heavier mass is only rough, and the interpolation's noise can make it far too light.", "Coordinates of k are in the reciprocal axes of the conventional cell.", "The remaining notes are on the crystal's structure and ground state.", "Without a U, the gap in r²SCAN+rVV10 of a compound with moments on an open d shell can be several times too narrow.", "r²SCAN+rVV10 can choose the wrong magnetic order, or give one to a crystal that really has none."], "caution": "Some of these results are doubtful; see the notes after them.", "values": {"electron_mass_mₑ": 43, "electron_masses_by_direction_mₑ": {"at 16° from a": 20, "at 10° from b": "over 50", "normal to the ab plane": "over 50"}, "electron_density_of_states_mass_mₑ": 11, "effective_density_of_conduction_states_at_300_K_per_cm3": 8.6e+20, "conduction_bottom_at": "near k = (−0.05, 0.21, 0.06)", "distance_to_the_next_conduction_band_of_its_spin_eV": 0.02, "distance_to_the_conduction_bottom_of_the_other_spin_eV": 0.07, "hole_mass_mₑ": "over 50", "hole_masses_by_direction_mₑ": {"at 2° from c": 32, "normal to the bc plane": "over 50", "at 7° from b": "over 50"}, "hole_density_of_states_mass_mₑ": 11, "effective_density_of_valence_states_at_300_K_per_cm3": 9.6e+20, "valence_top_at": "zone-boundary point k = (−0.5, 0.5, 0.5)", "distance_to_the_next_valence_band_of_its_spin_eV": 0.35, "distance_to_the_valence_top_of_the_other_spin_eV": 0.11}, "structure": {"cell": {"a": 7.468, "b": 8.96, "c": 8.992, "alpha": 95.76, "beta": 106.85, "gamma": 95.74}, "sites": [["Ni", "1a", 0, 0, 0], ["C", "2i", 0.0701, 0.857, 0.3057], ["C", "2i", 0.139, 0.79, 0.5792], ["C", "2i", 0.2474, 0.0718, 0.3466], ["C", "2i", 0.2546, 0.6631, 0.5957], ["C", "2i", 0.2753, 0.0215, 0.489], ["C", "2i", 0.4, 0.6362, 0.7206], ["C", "2i", 0.4361, 0.3119, 0.8611], ["C", "2i", 0.4513, 0.6027, 0.2293], ["O", "2i", 0.014, 0.5447, 0.8226], ["O", "2i", 0.1148, 0.2241, 0.0615], ["O", "2i", 0.2425, 0.9566, 0.9452], ["O", "2i", 0.3101, 0.3746, 0.8994], ["O", "2i", 0.4784, 0.1837, 0.8914], ["N", "2i", 0.1188, 0.9684, 0.2327], ["N", "2i", 0.1619, 0.885, 0.4611], ["N", "2i", 0.2108, 0.5387, 0.4859], ["N", "2i", 0.3192, 0.4372, 0.536], ["N", "2i", 0.4351, 0.4962, 0.678], ["H", "2i", 0.0298, 0.243, 0.7478], ["H", "2i", -0.0101, 0.7435, 0.5464], ["H", "2i", 0.0467, 0.3019, 0.0991], ["H", "2i", 0.0539, 0.4875, 0.2893], ["H", "2i", 0.1843, 0.274, 0.9983], ["H", "2i", 0.1326, 0.5031, 0.8454], ["H", "2i", 0.1728, 0.862, 0.6915], ["H", "2i", 0.306, 0.1763, 0.3191], ["H", "2i", 0.3264, 0.9017, 0.0187], ["H", "2i", 0.3228, 0.0461, 0.9337], ["H", "2i", 0.3244, 0.5365, 0.147], ["H", "2i", 0.3631, 0.0678, 0.6058], ["H", "2i", 0.4088, 0.682, 0.3083], ["H", "2i", 0.475, 0.702, 0.8325]], "relaxed_in": "r²SCAN+rVV10", "starting_structure": "a measured one from the Crystallography Open Database"}, "ground_state": {"method": "r²SCAN+rVV10", "program": "dft", "energy_above_hull_meV_per_atom": 188, "magnetic_order": "ferromagnetic", "kind_of_order_is_decided_in_this_method": false}, "notes_on_the_results": {"notes": ["Electrons, whose edge lies at a point near k = (−0.05, 0.21, 0.06): 20.3 mₑ at 16° from a, 57 at 10° from b and 340 normal to the ab plane, with a harmonic mean of 43.1. Their density-of-states mass, that of one band with both spins which would hold as many carriers as all their valleys do, is 10.6 mₑ. At the edge's own wavevector, the next band of its spin lies 0.17 eV higher. Among the states within 0.1 eV of the edge, that vertical distance falls to about 0.02 eV. The other spin's edge lies about 0.07 eV higher.", "Holes, whose edge lies at the zone-boundary point k = (−0.5, 0.5, 0.5): 32.0 mₑ at 2° from c, 400 normal to the bc plane and 940 at 7° from b, with a harmonic mean of 86. Their density-of-states mass, that of one band with both spins which would hold as many carriers as all their valleys do, is 11.3 mₑ. At the edge's own wavevector, the next band of its spin lies 0.40 eV lower. Among the states within 0.1 eV of the edge, that vertical distance falls to about 0.35 eV. The other spin's edge lies about 0.11 eV lower.", "HSE06 puts the conduction bottom at zone-boundary point k = (0.5, 0, 0), so the electrons' masses may differ from these.", "HSE06 puts the valence top at zone-boundary point k = (0.5, 0, 0), so the holes' masses may differ from these.", "The remaining notes are on the crystal's structure and ground state.", "Its volume ends 6% smaller than in the measured structure from which it began. The calculation leaves out thermal and zero-point expansion.", "The magnetic order is undecided, since the lowest states are too close to rank with confidence. The spins lie 7.5 Å or more apart and hardly couple, so they would be paramagnetic at all but the lowest temperatures."], "on_the_method": {"known_error": "We have no test on magnets or on crystals of molecules or on bands as narrow as its electrons' and holes', whose masses depend strongly on the functional, and whose real carriers often hop as small polarons."}}, "run_times": {"this_property": ["r²SCAN+rVV10 single point with band energies, 5 runs (65 atoms, 90 k-points, spin-polarised): from 60 s (bands at 1 k-point) to 3.8 min (bands at 320 k-points) on 16 vCPUs (Intel Xeon), summing to 11 min.", "BoltzTraP2, band interpolation and Boltzmann transport (65 atoms, 12 bands, 115 irreducible k-points): 4 s on 4 vCPUs (AMD EPYC).", "Together these used 2.9 vCPU-hours."]}}